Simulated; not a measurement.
{"title": "Ga(CH₃)₃(g) + H* → Ga(CH₃)₂* + CH₄(g), at a surface N atom on H-covered AlN(000-1)", "sort": "exchange with a surface group", "process": "epitaxy on AlN from the vapour, or its doping, pretreatment or contamination", "equation": "Ga(CH₃)₃(g) + H* → Ga(CH₃)₂* + CH₄(g)", "surface": "H-covered AlN(000-1): the face that ends in N. Three top atoms in four bear H. The site is a surface N atom. In the equation, * marks a group on the surface.", "molecules": ["trimethylgallium"], "series": [{"series": "exchange with a surface group, as the crystal changes (reaction: Ga(CH₃)₃(g) + H* → Ga(CH₃)₂* + CH₄(g); face: (000-1); cover of the other sites: H; at a surface N atom, with one top atom in four uncovered)", "what_changes": "the crystal", "here": "AlN"}, {"series": "exchange with a surface group, as the face changes (reaction: Ga(CH₃)₃(g) + H* → Ga(CH₃)₂* + CH₄(g); crystal: AlN; cover of the other sites: H)", "what_changes": "the face", "here": "(000-1), at a surface N atom, with one top atom in four uncovered"}, {"series": "exchange with a surface group, as the reaction changes (crystal: AlN; face: (000-1); cover of the other sites: H; at a surface N atom, with one top atom in four uncovered)", "what_changes": "the reaction", "here": "Ga(CH₃)₃(g) + H* → Ga(CH₃)₂* + CH₄(g)"}], "method": {"slab": "The slab has 8 atomic layers, and was built at the bulk's r²SCAN+rVV10 lattice constants. Its lowest two layers are held, as is the underside's ending of H on three dangling bonds in four and NH₃ on the fourth. The top's reconstruction and cover were chosen, and weren't tested against others. For this record DFT relaxed all but the 45 held atoms of the slab's 126 (Al₄₈N₅₁H₂₇), in a periodic cell of 10.75 by 10.75 Å at 120° (1.00 nm²) that is 27.5 Å high.", "dft": "Plane-wave PAW DFT in our DFT code, with a cutoff of 510 eV (around which the plane waves fade out), a 2×2 mesh of k-points shifted from Γ by 0.5 and 0.5 of a step, Gaussian smearing of 0.02 eV and a dipole correction. Each gas is one molecule in a box, at the same cutoff. Structures were converged on r²SCAN+rVV10's own forces, to 0.03 eV/Å unless a doubt says otherwise, by our optimiser, in which a learned potential only chooses the next point. Each energy is then a single point with a search for lower electronic states, magnetic ones included. The values in HSE06-D3(BJ), rev-vdW-DF2, RPBE and ωB97M-V are such single points on r²SCAN+rVV10's structures, and not those methods' own minima or saddles. RPBE has no dispersion term, so can put a state that dispersion binds, as it does a large adsorbed molecule, far too high.", "search": "Paths were searched with the potential PET-MAD (PET-MAD-S 1.6, learned from r²SCAN without spin), with D3(BJ) added. From 1 choice of reacting atoms it relaxed 112 poses with the bonds half made, tried to climb from 16 of them to saddles, and drove the bonds from 10 other starts, and found 25 paths, repeats included. 3 of the lowest paths were then tried in DFT. The record gives one that runs downhill from the gas if there is one, and otherwise the lowest, preferring those without side reactions. Each saddle has a negative curvature in DFT, and was followed down on both sides. A lower path, or another reaction altogether, may exist. Any barrier between the gas and the path's start wasn't searched for in DFT.", "zero_point_terms": "They are harmonic, from the vibrations of 18 atoms at and around the reacting bonds, with all the others held. Each is for r²SCAN+rVV10's own states, and needn't suit a method whose value is between others.", "warnings": "The optimiser's points go through the program's interface for dynamics, which can warn of a trajectory's energy whenever the search jumps to an unrelated structure. A real change of electronic state at a given structure shows against its single point, and is then listed as a doubt."}, "known_errors": ["This sort of step hasn't been checked against measurements. Where 17 of our saddles' energies from the gas were set against experiments, mostly for small molecules on silicon and metals, r²SCAN+rVV10 was off by 0.38 eV on average (70% of their mean size), and too low in 16. On the same structures the error was 0.30 eV (55%) in rev-vdW-DF2, 0.28 eV (51%) in RPBE.", "In 94 random steps of this kind, a second search with two to four times the tries found a path more than 0.1 eV lower, or one with no barrier, in 6, where barriers averaged 1.0 eV. Six slower ones hadn't ended, and neither search can find a mechanism that wasn't among its routes.", "On our structures, mostly of non-metals, VASP's single points repeated 133 of r²SCAN+rVV10's barriers to 0.008 eV on average (1% of their mean size), and 159 reaction energies to 0.012 eV (1%). A finer k-mesh moved such values by under 0.01 eV on average (under 1%), and by 0.17 eV at most.", "Energies are electronic ones, extrapolated to no smearing, with no zero-point, thermal or entropy terms and no spin–orbit coupling. They hold for this slab and coverage, and the slab's size wasn't varied for this case."], "doubts": ["Some of these results are doubtful; see the notes after them."], "reacting_bonds": {"site_and_mechanism": "the molecule's C atom bonds to the surface group's H atom, and the rest of the molecule stays on the surface", "bonds_to_form": ["C128–H125"], "bonds_to_break": ["Ga127–C128", "N5–H125"], "pairs_that_the_search_drew_together": ["Ga127–N5"]}, "outcome": "One saddle was found on the path.", "values": [{"quantity": "barrier", "definition": "The energy of the saddle less that of the path's start.", "eV": {"r²SCAN+rVV10": 1.43, "HSE06-D3(BJ)": 1.51, "rev-vdW-DF2": 1.33, "RPBE": 1.33, "ωB97M-V": 1.62}, "agreement": "The slab's 4 methods with dispersion span 0.29 eV, or 20% of r²SCAN+rVV10's value.", "zero_point_term_to_add_eV": {"r²SCAN+rVV10": -0.14}}, {"quantity": "saddle's energy from the gas", "definition": "The energy of the saddle less that of the reactants apart. It's negative where the saddle lies below the gas's level.", "eV": {"r²SCAN+rVV10": -0.29, "HSE06-D3(BJ)": -0.41, "rev-vdW-DF2": -0.17, "RPBE": 0.94, "ωB97M-V": -0.15}, "agreement": "The slab's 4 methods with dispersion agree on the sign, and span 0.26 eV, or 90% of r²SCAN+rVV10's value. RPBE, without dispersion, has the opposite sign to r²SCAN+rVV10.", "zero_point_term_to_add_eV": {"r²SCAN+rVV10": -0.06}}, {"quantity": "reverse barrier", "definition": "The energy of the saddle less that of the path's end.", "eV": {"r²SCAN+rVV10": 0.64, "HSE06-D3(BJ)": 0.67, "rev-vdW-DF2": 0.68, "RPBE": 0.92, "ωB97M-V": 0.8}, "agreement": "The slab's 4 methods with dispersion span 0.16 eV, or 25% of r²SCAN+rVV10's value.", "zero_point_term_to_add_eV": {"r²SCAN+rVV10": -0.11}}, {"quantity": "adsorption energy", "definition": "The energy of the path's start less that of the reactants apart. It's negative where the gas binds, before it reacts. Only places near the reacting sites were searched.", "eV": {"r²SCAN+rVV10": -1.73, "HSE06-D3(BJ)": -1.92, "rev-vdW-DF2": -1.5, "RPBE": -0.39, "ωB97M-V": -1.77}, "agreement": "The slab's 4 methods with dispersion agree on the sign, and span 0.42 eV, or 24% of r²SCAN+rVV10's value. RPBE, without dispersion, has the same sign as r²SCAN+rVV10.", "zero_point_term_to_add_eV": {"r²SCAN+rVV10": 0.08}}, {"quantity": "reaction energy", "definition": "The energy of the products apart less that of the reactants apart. It's negative where the step releases energy. The surface after was relaxed from this path's end, and may not be in its lowest form.", "eV": {"r²SCAN+rVV10": -1.02, "HSE06-D3(BJ)": -1.17, "rev-vdW-DF2": -0.93, "RPBE": -0.29, "ωB97M-V": -1.03}, "agreement": "The slab's 4 methods with dispersion agree on the sign, and span 0.24 eV, or 24% of r²SCAN+rVV10's value. RPBE, without dispersion, has the same sign as r²SCAN+rVV10.", "zero_point_term_to_add_eV": {"r²SCAN+rVV10": 0.01}}, {"quantity": "reaction energy before anything leaves", "definition": "The energy of the path's end less that of the reactants apart.", "eV": {"r²SCAN+rVV10": -0.93, "HSE06-D3(BJ)": -1.08, "rev-vdW-DF2": -0.85, "RPBE": 0.02, "ωB97M-V": -0.95}, "agreement": "The slab's 4 methods with dispersion agree on the sign, and span 0.23 eV, or 25% of r²SCAN+rVV10's value.", "zero_point_term_to_add_eV": {"r²SCAN+rVV10": 0.05}}, {"quantity": "desorption energy of what leaves", "definition": "The energy of the products apart less that of the path's end. It includes the surface's relaxation afterwards, and no barrier to it was searched for.", "eV": {"r²SCAN+rVV10": -0.09, "HSE06-D3(BJ)": -0.09, "rev-vdW-DF2": -0.08, "RPBE": -0.31, "ωB97M-V": -0.07}, "agreement": "The slab's 4 methods with dispersion agree on the sign, and span 0.02 eV. RPBE, without dispersion, has the same sign as r²SCAN+rVV10.", "zero_point_term_to_add_eV": {"r²SCAN+rVV10": -0.04}}], "rate_constants": {"about": "log₁₀ of rates in s⁻¹ over one saddle at one site, by harmonic transition-state theory. Each takes its method's energies, and r²SCAN+rVV10's quantum vibrations of the atoms that the zero-point terms cover, with those under 50 cm⁻¹ raised to that. The spread is that of the methods with dispersion. It isn't the whole error, since tunnelling, other paths, anharmonic motion and the other atoms' entropy are left out. None is given where a barrier is too low for the theory, or from a molecule that the method binds by under 3kT. They haven't been checked against measurements, and aren't rates of growth or etching.", "tables": [{"of": "From the gas over the saddle. It's for a free site and an ideal gas at 1 Torr, and holds while adsorbed molecules mostly desorb again. None is given where they would mostly fill the site.", "rates": [{"celsius": 1100, "log10_per_second": {"r²SCAN+rVV10": 1.0, "HSE06-D3(BJ)": 1.5, "rev-vdW-DF2": 0.6, "RPBE": -3.5, "ωB97M-V": 0.5}, "spread_in_decades": 1.0}, {"celsius": 1350, "log10_per_second": {"r²SCAN+rVV10": 1.0, "HSE06-D3(BJ)": 1.3, "rev-vdW-DF2": 0.6, "RPBE": -2.8, "ωB97M-V": 0.5}, "spread_in_decades": 0.8}, {"celsius": 1600, "log10_per_second": {"r²SCAN+rVV10": 0.9, "HSE06-D3(BJ)": 1.3, "rev-vdW-DF2": 0.6, "RPBE": -2.4, "ωB97M-V": 0.6}, "spread_in_decades": 0.7}]}, {"of": "From the path's start over the saddle. The molecule can desorb instead, so this doesn't rank gases by how readily they react.", "rates": [{"celsius": 1100, "log10_per_second": {"r²SCAN+rVV10": 9.0, "HSE06-D3(BJ)": 8.8, "rev-vdW-DF2": 9.4, "RPBE": null, "ωB97M-V": 8.3}, "spread_in_decades": 1.1}, {"celsius": 1350, "log10_per_second": {"r²SCAN+rVV10": 9.8, "HSE06-D3(BJ)": 9.6, "rev-vdW-DF2": 10.1, "RPBE": null, "ωB97M-V": 9.2}, "spread_in_decades": 0.9}, {"celsius": 1600, "log10_per_second": {"r²SCAN+rVV10": 10.4, "HSE06-D3(BJ)": 10.2, "rev-vdW-DF2": 10.7, "RPBE": null, "ωB97M-V": 9.9}, "spread_in_decades": 0.8}]}]}, "states": {"about": "All of these are r²SCAN+rVV10's, unless a key names another method. An atom's number is its place in the cell, and a bonded neighbour is any atom within about 1.3 times the sum of the covalent radii, which at a saddle can be a mere contact. Energies count from the surface before the step, with any arriving gas far away. An imaginary wavenumber is from DFT's curvature along a direction that the optimiser's model gave, so its size is a lower limit. Stiff vibrations are the harmonic ones above 1300 cm⁻¹, of the atoms around the reacting bonds alone. A slab's gap and edges are those of the whole thin slab at its k-points, surface states and underside included, so they aren't the material's own. Those points omit Γ, so they can overstate even the slab's gap, and serve only to compare states. Where a molecule has no bound empty level, its LUMO is a state of its box. The dipole is the whole cell's, and is positive where its positive end is on top.", "in_order": [{"state": "the surface before the step", "is": "a minimum", "lengths_Å": {"N5–H125": 1.02}, "stiff_vibrations_per_cm": [3429], "bonded_neighbours_Å": {"N5": "H125 1.02, Al18 1.89, Al19 1.91, Al15 1.91", "H125": "N5 1.02"}, "bader_charges_e": {"N5": -2.03, "H125": 0.34}, "gap_eV": {"r²SCAN+rVV10": 3.64, "HSE06-D3(BJ)": 4.09}, "band_edges_from_the_vacuum_eV": {"r²SCAN+rVV10": {"highest_filled": -4.29, "lowest_empty": -0.66}, "HSE06-D3(BJ)": {"highest_filled": -4.77, "lowest_empty": -0.68}}, "dipole_e_Å": 1.01}, {"state": "the arriving gas", "is": "a molecule of GaC₃H₉", "lengths_Å": {"Ga127–C128": 1.96}, "bonded_neighbours_Å": {"Ga127": "C132 1.96, C128 1.96, C136 1.96", "C128": "H130 1.09, H131 1.09, H129 1.09, Ga127 1.96"}, "bader_charges_e": {"Ga127": 1.31, "C128": -0.41}, "homo_lumo_gap_eV": {"r²SCAN+rVV10": 5.45, "HSE06-D3(BJ)": 6.18}}, {"state": "the path's start", "is": "a minimum", "energy_eV": -1.73, "lengths_Å": {"C128–H125": 2.32, "Ga127–C128": 2.01, "N5–H125": 1.02, "Ga127–N5": 3.79}, "bonded_neighbours_Å": {"N5": "H125 1.02, Al18 1.88, Al19 1.89, Al15 1.91", "H125": "N5 1.02", "Ga127": "C132 2.01, C136 2.01, C128 2.01, N10 2.07", "C128": "H131 1.10, H129 1.10, H130 1.10, Ga127 2.01"}, "bader_charges_e": {"N5": -2.07, "H125": 0.38, "Ga127": 1.38, "C128": -0.4, "sum over the atoms from the gas": -0.17}, "gap_eV": {"r²SCAN+rVV10": 4.13, "HSE06-D3(BJ)": 4.74}, "dipole_e_Å": 0.37, "other_bonds_since_the_reactants": "N10–Ga127 formed"}, {"state": "the saddle", "is": "a saddle", "energy_eV": -0.29, "lengths_Å": {"C128–H125": 1.3, "Ga127–C128": 2.37, "N5–H125": 1.49, "Ga127–N5": 3.49}, "angles_deg": {"Ga127–C128–H125": 75, "N5–H125–C128": 160}, "imaginary_wavenumber_per_cm": 1098, "bonded_neighbours_Å": {"N5": "Al19 1.83, Al18 1.83, Al15 1.86", "H125": "C128 1.30", "Ga127": "N10 1.95, C132 1.98, C136 1.99, C128 2.37", "C128": "H129 1.09, H130 1.09, H131 1.10, H125 1.30, Ga127 2.37"}, "bader_charges_e": {"N5": -2.31, "H125": 0.34, "Ga127": 1.42, "C128": -0.39}, "gap_eV": {"r²SCAN+rVV10": 3.69, "HSE06-D3(BJ)": 4.22}, "dipole_e_Å": 0.77, "other_bonds_since_the_reactants": "N10–Ga127 formed"}, {"state": "the path's end", "is": "a minimum", "energy_eV": -0.93, "lengths_Å": {"C128–H125": 1.09, "Ga127–C128": 3.89, "N5–H125": 2.6, "Ga127–N5": 3.28}, "bonded_neighbours_Å": {"N5": "Al19 1.80, Al18 1.82, Al15 1.85", "H125": "C128 1.09", "Ga127": "N10 1.89, C136 1.97, C132 1.97", "C128": "H131 1.09, H130 1.09, H129 1.09, H125 1.09"}, "bader_charges_e": {"N5": -2.41, "H125": 0.04, "Ga127": 1.39, "C128": -0.03}, "gap_eV": {"r²SCAN+rVV10": 3.26, "HSE06-D3(BJ)": 3.91}, "dipole_e_Å": 0.92, "other_bonds_since_the_reactants": "N10–Ga127 formed"}, {"state": "the surface after the step", "is": "a minimum", "lengths_Å": {"Ga127–N5": 2.08}, "bonded_neighbours_Å": {"N5": "Al19 1.87, Al18 1.87, Al15 1.92, Ga127 2.08", "Ga127": "C136 1.99, C132 2.00, N5 2.08, N10 2.17"}, "bader_charges_e": {"N5": -2.31, "Ga127": 1.42}, "gap_eV": {"r²SCAN+rVV10": 3.8, "HSE06-D3(BJ)": 4.32}, "band_edges_from_the_vacuum_eV": {"r²SCAN+rVV10": {"highest_filled": -4.77, "lowest_empty": -0.97}, "HSE06-D3(BJ)": {"highest_filled": -5.29, "lowest_empty": -0.97}}, "dipole_e_Å": 0.7, "other_bonds_since_the_reactants": "N10–Ga127 formed"}, {"state": "the leaving gas", "is": "a molecule of CH₄", "lengths_Å": {"C128–H125": 1.09}, "bonded_neighbours_Å": {"H125": "C128 1.09", "C128": "H131 1.09, H130 1.09, H129 1.09, H125 1.09"}, "bader_charges_e": {"H125": -0.01, "C128": 0.02}, "homo_lumo_gap_eV": {"r²SCAN+rVV10": 9.74, "HSE06-D3(BJ)": 10.18}}]}, "structures": {"about": "Positions in Å of the reacting groups and the atoms that hold them, with the vacuum along +z. The slab is periodic in its plane, so two bonded atoms may be printed a cell apart. The minima and saddles are r²SCAN+rVV10's.", "the path's start": "N5 1.80 3.10 16.31; N10 1.79 6.21 16.41; Al15 0.93 1.49 15.76; Al18 3.59 3.09 15.73; Al19 0.92 4.69 15.78; H125 1.80 3.10 17.33; Ga127 1.79 6.21 18.48; C128 1.39 4.38 19.22; H129 0.51 3.85 18.83; H130 2.24 3.69 19.18; H131 1.19 4.55 20.29; C132 0.42 7.47 19.22; H133 0.66 7.56 20.29; H134 0.39 8.49 18.83; H135 -0.61 7.08 19.19; C136 3.58 6.76 19.22; H137 3.75 7.85 19.19; H138 3.54 6.50 20.28; H139 4.48 6.28 18.82", "the saddle": "N5 1.80 3.14 16.32; N10 1.79 6.18 16.41; Al15 0.96 1.56 15.82; Al18 3.53 3.10 15.74; Al19 0.92 4.63 15.72; H125 1.81 3.68 17.72; Ga127 1.81 5.99 18.35; C128 1.78 3.72 19.02; H129 0.85 3.16 19.15; H130 2.62 3.02 19.15; H131 1.84 4.39 19.88; C132 0.16 6.55 19.30; H133 0.24 6.26 20.35; H134 0.06 7.64 19.29; H135 -0.77 6.13 18.92; C136 3.47 6.55 19.28; H137 3.56 7.64 19.28; H138 3.40 6.24 20.33; H139 4.41 6.14 18.89", "the path's end": "N5 1.79 3.14 16.34; N10 1.80 6.19 16.39; Al15 0.97 1.57 15.83; Al18 3.52 3.10 15.77; Al19 0.92 4.59 15.72; H125 0.84 2.79 18.73; Ga127 1.78 5.81 18.25; C128 0.32 2.49 19.64; H129 -0.73 2.80 19.59; H130 0.38 1.41 19.75; H131 0.78 2.96 20.51; C132 0.15 6.14 19.32; H133 0.18 5.52 20.22; H134 0.19 7.18 19.65; H135 -0.80 5.98 18.82; C136 3.40 5.48 19.31; H137 3.22 5.81 20.34; H138 3.59 4.40 19.34; H139 4.30 5.98 18.95"}, "notes_on_the_results": {"doubts": ["The products apart lie below the path's end, so the surface or the molecule has rearranged, and the desorption energy is no plain binding energy."]}, "run_times": ["relaxations with the learned potential PET-MAD and D3(BJ) (126 atoms): 39 s on 8 vCPUs (AMD EPYC).", "search for the step's paths with the learned potential PET-MAD and D3(BJ) (139 atoms): 2,279 s on 16 vCPUs (Intel Xeon).", "r²SCAN+rVV10 relaxation in our DFT code, with the learned potential PET-MAD choosing the steps, 3 runs (126 to 139 atoms): 34 to 109 s each on 16 vCPUs (AMD EPYC, AMD EPYC 9755).", "r²SCAN+rVV10 single point in our DFT code, with a search for lower electronic states, 6 runs (126 to 139 atoms): 57 to 299 s each on 16 vCPUs (AMD EPYC, Intel Xeon).", "r²SCAN+rVV10 relaxation of a molecule in our DFT code, with the learned potential PET-MAD choosing the steps, 2 runs (5 to 13 atoms): 19 to 25 s each on 8 vCPUs (AMD EPYC, Intel Xeon).", "r²SCAN+rVV10 single point of a molecule in our DFT code, with a search for lower electronic states, 2 runs (5 to 13 atoms): 30 to 34 s each on 8 vCPUs (AMD EPYC, Intel Xeon).", "r²SCAN+rVV10 search for saddles and their ends in our DFT code, with the learned potential PET-MAD choosing the steps (139 atoms): 1,128 s on 16 vCPUs (AMD EPYC 9755).", "rev-vdW-DF2 single point of a molecule in our DFT code, with a search for lower electronic states, 2 runs (5 to 13 atoms): 15 to 20 s each on 8 vCPUs (AMD EPYC, Intel Xeon).", "RPBE single point of a molecule in our DFT code, with a search for lower electronic states, 2 runs (5 to 13 atoms): 6 to 14 s each on 8 vCPUs (AMD EPYC).", "HSE06-D3(BJ) single point of a molecule in our DFT code, with a search for lower electronic states, 2 runs (5 to 13 atoms): 23 to 25 s each on 8 vCPUs (AMD EPYC, Intel Xeon).", "ωB97M-V single point of a molecule in our DFT code, with a search for lower electronic states, 2 runs (5 to 13 atoms): 32 to 55 s each on 8 vCPUs (AMD EPYC).", "rev-vdW-DF2 single point in our DFT code, with a search for lower electronic states (126 atoms): 37 s on 16 vCPUs (AMD EPYC).", "RPBE single point in our DFT code, with a search for lower electronic states (126 atoms): 44 s on 16 vCPUs (AMD EPYC).", "HSE06-D3(BJ) single point in our DFT code, with a search for lower electronic states (126 atoms): 21 s on one H200.", "ωB97M-V single point in our DFT code, with a search for lower electronic states (126 atoms): 36 s on one H200.", "rev-vdW-DF2 single points on 4 structures in our DFT code, with a search for lower electronic states (139 atoms): 198 s on 16 vCPUs (AMD EPYC).", "RPBE single points on 4 structures in our DFT code, with a search for lower electronic states (139 atoms): 480 s on 16 vCPUs (Intel Xeon).", "HSE06-D3(BJ) single points on 4 structures in our DFT code, with a search for lower electronic states (139 atoms): 65 s on one H100.", "ωB97M-V single points on 4 structures in our DFT code, with a search for lower electronic states (139 atoms): 10,680 s on 16 vCPUs (Intel Xeon).", "r²SCAN+rVV10 force constants by finite differences in our DFT code, 5 runs (126 to 139 atoms): 232 to 1,809 s each on 16 vCPUs (AMD EPYC, Intel Xeon).", "r²SCAN+rVV10 force constants by finite differences in our DFT code, 2 runs (5 to 13 atoms): 56 to 217 s each on 8 vCPUs (AMD EPYC)."]}